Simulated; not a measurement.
{"formula": "BaAgTeF", "space_group": "P4/nmm", "property": "surface energy and band edges", "of": {"face": "(1 0 1)", "termination": "Ba, with AgF at 0.60 Å beneath it as cut"}, "method": {"name": "r²SCAN+rVV10 on a slab, with HSE06 for the band edges that are marked so", "program": "dft", "known_error": "In our tests on ten faces, ionisation energies were on average 0.4 eV off in HSE06 and 0.8 in r²SCAN, and up to 1.1 and 1.7 too low (MgO), and seven faces' affinities 0.3 and 0.4 eV off on average, and up to 0.9 and 1.2; the surface energy is untested."}, "notes": ["The band edges are the crystal's own, and leave out the face's states in the gap.", "The cut breaks 8.4 Ba–Te (3.58 Å), 4.2 Ag–Te (2.88 Å) and 4.2 Ba–F (2.66 Å) bonds per nm², besides 4.2 Ag–Ag (3.20 Å) contacts, for the two new faces together.", "The slab is bare and stoichiometric. A learned potential (PET-OMat) chose its cut and starting positions, from which r²SCAN+rVV10 relaxed it, with its middle held. A reconstruction may have been missed.", "The remaining notes are on the crystal's structure and ground state.", "r²SCAN+rVV10 puts Cu's and Ag's filled d levels too high, so such a compound's gap is typically 0.6 to 1.1 eV too narrow, and can close.", "With spin–orbit coupling a gap in r²SCAN+rVV10 is usually too narrow, so it needn't be nearer the real one than the gap without."], "caution": "Some of these results are doubtful; see the notes after them.", "values": {"surface_energy_J_per_m2": 0.63, "ionisation_energy_eV": 3.1, "electron_affinity_eV": 1.0, "ionisation_energy_hse06_eV": 3.31, "electron_affinity_hse06_eV": 0.79, "gap_at_face_eV": 1.66, "filled_surface_states_above_valence_top_eV": 0.24, "empty_surface_states_below_conduction_bottom_eV": 0.19, "tensile_surface_stress_averaged_over_directions_N_per_m": -0.1, "outer_atoms_move_out_from_slab_middle_A": {"Ba": -0.28}}, "structure": {"origin_choice": 2, "cell": {"a": 4.529, "c": 9.544}, "sites": [["Ag", "2a", 0.75, 0.25, 0], ["Ba", "2c", 0.25, 0.25, 0.3538], ["Te", "2c", 0.25, 0.25, 0.8129], ["F", "2b", 0.75, 0.25, 0.5]], "relaxed_in": "r²SCAN+rVV10", "starting_structure": "a calculated one from the Materials Project", "slab": {"atoms": 40, "thickness_A": 20.5, "surface_cell": {"a": 4.53, "b": 10.56, "gamma": 90.0}}}, "ground_state": {"method": "r²SCAN+rVV10", "program": "dft", "energy_above_hull_meV_per_atom": 0, "magnetic_order": "none"}, "notes_on_the_results": {"notes": ["The lowest of the face's empty states lies only 1.19 eV under the vacuum level, and so may reach well outside the face.", "The values leave out spin–orbit coupling, which takes the crystal's gap from 2.09 to 1.89 eV, and can move both band edges.", "Another cut of this face gives 0.64 J/m²."]}, "run_times": {"this_property": ["The learned potential PET-OMat, first guess at the structure, which DFT may not use (8 atoms): 11 s on 4 vCPUs (AMD EPYC).", "The learned potential PET-OMat, screening and relaxations of candidate slabs, 3 runs (at most 128 atoms): from 30 s (1 face) to 4.0 min (12 faces) on 16 vCPUs (AMD EPYC), summing to 5.1 min.", "r²SCAN+rVV10 relaxation in a fixed cell, 2 runs (8 k-points, cell with vacuum, 6 steps): 69 s (24 atoms) and 2.9 min (32 atoms) on 4 vCPUs (Intel Xeon).", "r²SCAN+rVV10 relaxation in a fixed cell, 6 runs (8 k-points, cell with vacuum): from 32 s (48 atoms, 5 steps) to 76 s (40 atoms, 6 steps) on 16 vCPUs, summing to 4.2 min.", "r²SCAN+rVV10 single point, 9 runs: from 5 s (8 atoms, 80 k-points) to 2.8 min (32 atoms, 10 k-points, cell with vacuum) on 4 vCPUs, summing to 6.7 min.", "r²SCAN+rVV10 single point, 6 runs (cell with vacuum): from 14 s (24 atoms, 10 k-points) to 34 s (40 atoms, 10 k-points) on 16 vCPUs (Intel Xeon), summing to 2.6 min.", "r²SCAN+rVV10 single point with band energies (48 atoms, 10 k-points, bands at 18 k-points, cell with vacuum): 5 s on one H100 GPU.", "r²SCAN+rVV10 single point with band energies (8 atoms, 75 k-points, bands at 1 k-point): 5 s on 4 vCPUs (AMD EPYC 9R45).", "r²SCAN+rVV10 single point with band energies, 3 runs (40 atoms, bands at 18 k-points, cell with vacuum): from 45 s to 66 s (both of those: 10 k-points) on 16 vCPUs (Intel Xeon), summing to 2.7 min.", "HSE06 single point with band energies (8 atoms, 75 k-points, bands at 2 k-points): 25 s on 16 vCPUs (Intel Xeon).", "HSE06 single point, 4 runs (cell with vacuum): from 44 s to 99 s (both of those: 24 atoms, 6 k-points) on 16 vCPUs (Intel Xeon), summing to 4.8 min.", "Together these used 6.0 vCPU-hours and 5 s of an H100.", "These runs were for 4 cuts of its faces together."]}}